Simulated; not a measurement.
{"formula": "Mg3Sb2", "space_group": "P-3m1", "property": "point defect", "of": {"defect": "Al on Mg's site", "site": ["Mg", "2d", "1/3", "2/3", 0.3666]}, "method": {"name": "r²SCAN+rVV10 supercell at one k-point, searched from several starting structures in PBEsol, corrected for its size, and set against HSE06's band edges", "program": "VASP 6.6.1, with our DFT code for the band edges and the permittivity, and pydefect 0.10.1 for the correction", "known_error": "Twenty donors' levels were 0.15 eV from measured ones on average, but the seven deeper than 0.1 eV were 0.4 off and the worst 1.4; formation energies were 0.5 eV off for Schottky and Frenkel pairs, nearly all in halides, and a like calculation of neutral oxygen vacancies was 0.8 eV off."}, "notes": ["Charges from +1 to −1 were calculated, in a supercell of 50 atoms whose images lie 10.7 Å apart. There, at one mean-value k-point, away from Γ, VASP relaxed eleven defect structures with PBEsol, and then, with r²SCAN+rVV10, the best at each charge that the defect held. A relaxation stops, often at its first step in the second functional, once it is predicted to gain under 4 meV more in the first or 8 meV in the second, and that gain is counted. One that runs out of steps may have up to 50 meV left. The size correction (after Kumagai and Oba) uses a static permittivity of 25 to 27 by axis. Of two sites it is on the one that is lowest at a charge of +1, by 0.86 eV in PBEsol. Its other charges were started only there, and on another site its levels may differ.", "Only the nearest neighbours are listed, so longer bonds may be left out.", "The remaining notes are on the crystal's structure and ground state.", "A real form can lie above another if it is made at high pressure or temperature. DFT can also misrank two forms, as r²SCAN puts rutile above anatase, and hcp Co above bcc.", "Without spin–orbit coupling, a narrow gap in r²SCAN+rVV10 of a compound of Sb, Te, Hg or Tl can be too wide as well as too narrow.", "With spin–orbit coupling a gap in r²SCAN+rVV10 is usually too narrow, so it needn't be nearer the real one than the gap without."], "caution": "Some of these results are doubtful; see the notes after them.", "values": {"host_band_gap_eV": 0.62, "stable_charges": [1, 0], "transition_levels": [{"charges": "+1/0", "above_valence_band_eV": 0.62, "below_conduction_band_eV": 0.0, "kind": "shallow donor"}], "formation_energy_with_fermi_level_at_valence_band_top_eV": {"+1": 0.01, "0": 0.63}, "formation_energy_with_fermi_level_in_mid_gap_eV": 0.33, "growth_for_these_energies": {"favours_the_defect": "most", "chemical_potentials_from_elements_at_0_K_eV": {"Al": 0.0, "Mg": -0.49}, "in_equilibrium_with": ["elemental Al", "solid AlSb from the Materials Project"]}}, "structure": {"cell": {"a": 4.554, "c": 7.216}, "sites": [["Mg", "1a", 0, 0, 0], ["Mg", "2d", "1/3", "2/3", 0.3666], ["Sb", "2d", "1/3", "2/3", 0.7721]], "relaxed_in": "r²SCAN+rVV10", "starting_structure": "a measured one from the Crystallography Open Database"}, "ground_state": {"method": "r²SCAN+rVV10", "program": "our DFT code", "energy_above_hull_meV_per_atom": 7, "magnetic_order": "none"}, "notes_on_the_results": {"notes": ["Aligned by the mean electrostatic potential, HSE06's valence-band top lies 0.16 eV below r²SCAN+rVV10's, and its conduction-band bottom 0.06 eV below r²SCAN+rVV10's, whose gap is 0.52 eV with the supercell's settings. These values leave out spin–orbit coupling, which narrows the ground state's gap by 0.12 eV. Unless it is said below, a deep level stays put while those edges move, so its depth changes by that edge's shift.", "The level (+1/0) is shallow: no deeper state of its electron was found by a search that began in PBEsol, and a hydrogen-like model with a calculated band mass of 0.22 free-electron masses binds it by under 0.01 eV.", "At a charge of +1, it has 4 Sb at 2.69 to 2.77 Å and 3 Mg at 3.18 Å, where Mg had 4 Sb at 2.81 to 2.93 Å and 3 Mg at 3.26 Å.", "At a charge of −1 the extra electrons spread widely from each of the search's usual starting structures that settled in PBEsol, whose conduction band lies too low. So four distorted starting structures were relaxed again at a k-point where that band lies 0.35 eV higher. None gave a settled structure with those electrons localised in the gap. A DX centre isn't ruled out.", "The remaining notes are on the crystal's structure and ground state.", "The crystal lies 7 meV per atom above another structure of this formula, one from the Materials Project in space group Ia-3."]}, "run_times": {"this_property": ["Our DFT code, r²SCAN single point, 2 runs (5 atoms): 3 s (100 k-points) and 4 s (320 k-points) on 4 vCPUs (AMD EPYC).", "Our DFT code, r²SCAN single point with band energies, 4 runs (5 atoms): from 4 s (240 k-points, bands at 12 k-points) to 7 s (240 k-points, bands at 118 k-points) on 4 vCPUs (AMD EPYC), summing to 23 s.", "Our DFT code, HSE06 single point with band energies (5 atoms, 144 k-points, bands at 2 k-points): 33 s on 16 vCPUs (AMD EPYC).", "Our DFT code, r²SCAN DFPT Γ-point phonons, permittivity and Born charges with their ground state (5 atoms, 144 k-points, 1,152-point k-mesh for the density and further k-points of its own for the field's response): 46 s on 16 vCPUs (AMD EPYC).", "pydefect, finite-size charge corrections, 10 runs: 2 to 4 s each on 4 vCPUs (AMD EPYC), summing to 30 s.", "Its runs, timed or not, include those on the perfect crystal, and any on an element, but not those behind its hull of competing phases."]}}